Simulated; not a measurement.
{"formula": "GaAlAs2", "space_group": "P-4m2", "property": "a dopant's or impurity's charge states, levels and formation energy", "of": {"defect": "interstitial Cu"}, "series": ["Guests between the atoms in GaAlAs2 (P-4m2)", "Cu between the atoms in different crystals"], "results": {"r²SCAN": {"method": {"name": "r²SCAN supercell at one k-point, searched from several starting structures in PBEsol, with more supplied afterwards, corrected for its size, and set against HSE06's band edges, with the energies of the states that are stable or nearly so from a larger supercell of 96 atoms at four k-points", "program": "VASP 6.6.1 for the supercells and the alignment of the band edges, and our DFT code for the host's permittivities, gap in HSE06 and competing phases, with our own scripts for the search, the relaxations and the size correction", "known_error": "As it's run here, against 10 measured levels of interstitials (all in Si or Ge), this method was 0.08 eV off on average, or 7% of the gap (18% at worst), where guessing mid-gap is 27% off. Any that it didn't find in the gap (2) count as at its edge. That passed our mark. The tests of the method as it's run here weren't blind: the calculation, and our rules for which values count, were refined after results on those cases had been seen, though nothing was fitted to them. Formation energies were checked only for 8 interstitial 3d metals in Si, and were 0.43 eV (16%) from measured ones on average, and mostly too low.", "formation_energies": "They are VASP's, all raised by 0.01 eV, which is our DFT code's difference from it on single points at a charge of +1, each with its own elements. That is because VASP's PAW files here are lighter."}, "values": {"host_band_gap_in_HSE06_eV": 1.85, "stable_charges": [1, -1], "transition_levels": [{"charges": "+1/-1", "above_valence_band_eV": 1.58, "below_conduction_band_eV": 0.27}], "formation_energy_with_fermi_level_at_valence_band_top_eV": {"+1": 0.6, "0": 2.34, "-1": 3.76}, "formation_energy_with_fermi_level_in_mid_gap_eV": 1.52, "growth_for_these_energies": {"favours_the_defect": "most", "chemical_potentials_from_elements_at_0_K_eV": {"Cu": 0.0}, "in_equilibrium_with": ["elemental Cu"]}}, "bader_charges": {"method": "Bader's partition of r²SCAN's density in our DFT code, on VASP's structures and spins, in units of e. They are usually much smaller than formal charges.", "by_the_cell's_charge": {"+1": {"guest": 0.23, "nearest_neighbours": [{"element": "Ga", "count": 2, "mean_charge": 0.78, "in_the_perfect_crystal": 0.78}, {"element": "Al", "count": 4, "mean_charge": 2.11, "in_the_perfect_crystal": 2.11}, {"element": "As", "count": 4, "mean_charge": -1.44, "in_the_perfect_crystal": -1.45}]}, "−1": {"guest": 0.17, "nearest_neighbours": [{"element": "Ga", "count": 1, "mean_charge": 0.15, "in_the_perfect_crystal": 0.79}, {"element": "As", "count": 4, "mean_charge": -1.46, "in_the_perfect_crystal": -1.45}]}}}, "second_code": {"method": "Our DFT code repeated the stable states in r²SCAN as single points on VASP's structures and spins, with its own PAW files and its own energies of the elements. It then searched each for a lower electronic state, with the spin free and the atoms held. The structures, the band edges, any change in a larger supercell and any hydrogen-like estimate are taken from the first calculation, so those aren't checked.", "levels_above_valence_band": {"(+1/−1)": {"VASP_eV": 1.58, "dft_eV": 1.58, "difference_as_percent_of_the_gap": 0.3}}, "formation_energy_from_the_elements_in_mid_gap": {"VASP_eV": 1.52, "dft_eV": 1.52, "difference_as_percent": 0.6}, "search_by_charge": {"+1": "It found no state more than 0.05 eV lower.", "−1": "It found no state more than 0.05 eV lower."}}}, "HSE06": {"method": {"name": "HSE06 supercell at one k-point, with the atoms relaxed from where r²SCAN left them after a search in PBEsol, and from the structures that were supplied afterwards, and corrected for its size, with r²SCAN's changes of energy in a larger supercell of 96 atoms at four k-points", "program": "Our DFT code, after the semilocal runs in VASP 6.6.1, with our own scripts for the search, the relaxations and the size correction", "known_error": "As it's run here, against 9 measured levels of interstitials (all in Si or Ge), this method was 0.13 eV off on average, or 12% of the gap (28% at worst), where guessing mid-gap is 26% off. Any that it didn't find in the gap (2) count as at its edge. That missed our pass mark, since it lacked over a fifth of the levels. It gave no value for 1 more. The tests of the method as it's run here weren't blind: the calculation, and our rules for which values count, were refined after results on those cases had been seen, though nothing was fitted to them."}, "values": {"host_band_gap_eV": 1.85, "stable_charges": [1, -1], "further_charges_may_be_stable": true, "transition_levels": [{"charges": "+1/-1", "above_valence_band_eV": 1.67, "below_conduction_band_eV": 0.18}]}}, "DD-RSH-CAM": {"method": {"name": "DD-RSH-CAM supercell at one k-point, with the atoms relaxed from where r²SCAN left them after a search in PBEsol, and from the structures that were supplied afterwards, and corrected for its size, with r²SCAN's changes of energy in a larger supercell of 96 atoms at four k-points", "program": "Our DFT code, after the semilocal runs in VASP 6.6.1, with our own scripts for the search, the relaxations and the size correction", "known_error": "As it's run here, against 9 measured levels of interstitials (all in Si or Ge), this method was 0.23 eV off on average, or 20% of the gap (54% at worst), and mostly too high, where guessing mid-gap is 26% off. Any that it didn't find in the gap (2) count as at its edge. That missed our pass mark, since it lacked over a fifth of the levels. It gave no value for 1 more. The tests of the method as it's run here weren't blind: the calculation, and our rules for which values count, were refined after results on those cases had been seen, though nothing was fitted to them."}, "values": {"host_band_gap_eV": 2.01, "stable_charges": [1, 0, -1], "transition_levels": [{"charges": "+1/0", "above_valence_band_eV": 1.77, "below_conduction_band_eV": 0.25, "doubt": "One of its states may have a widely spread carrier, so it is less sure"}, {"charges": "0/-1", "above_valence_band_eV": 1.86, "below_conduction_band_eV": 0.15, "doubt": "One of its states may have a widely spread carrier, so it is less sure"}]}}}, "agreement": "The functionals r²SCAN, HSE06 and DD-RSH-CAM agree that this defect can turn positive (a donor level) or negative (an acceptor level), but not on its charges: in r²SCAN and HSE06 it is stable at a charge of +1 and −1; in DD-RSH-CAM at +1, 0 and −1. A level counts here however deep it is, and needn't dope the crystal. Further charges may be stable in HSE06. The one level that can be compared is (+1/−1): r²SCAN and HSE06 put it 85% and 90% of the way up their gaps, and differ by 5% of the gap. These results aren't independent: they share the structures that were supplied, the hybrids otherwise start from r²SCAN's structures and spins, or from each other's, and try no other charge, and r²SCAN takes HSE06's band edges.", "formation_energy_from_the_elements_in_mid_gap": {"about": "The guest comes from its element at 0 K, and any atom that it replaces returns to its own, so no compound limits their chemical potentials. The Fermi level is in the middle of HSE06's gap, and each method has its own lowest charge there. The elements have r²SCAN's structures and magnetic orders in each method, but for weak moments and moves worth under 0.05 eV, and any change that r²SCAN found in a larger supercell is added in each. Unless it's noted otherwise, the r²SCAN and rev-vdW-DF2 values are VASP's, shifted by our DFT code's difference from it on single points in r²SCAN. The HSE06 value comes from the same code and supercells as its levels, with no dispersion forces. The rev-vdW-DF2 value comes from single points in VASP on r²SCAN's structures and spins, at each charge within 0.5 eV of the lowest in r²SCAN. HSE06's and rev-vdW-DF2's formation energies haven't been checked against measurements.", "r²SCAN": {"program": "VASP, shifted towards our DFT code", "charge": 1, "energy_eV": 1.52}, "HSE06": {"program": "our DFT code", "charge": 1, "energy_eV": 1.25, "by_charge_with_fermi_level_at_valence_band_top_eV": {"+1": 0.32, "−1": 3.65}}, "rev-vdW-DF2": {"program": "VASP, shifted towards our DFT code", "charge": 1, "energy_eV": 1.5}, "agreement": {"on_the_sign": "they agree", "spread_eV": 0.27, "spread_as_percent_of_the_mean_size": 19}}, "explaining_quantities": {"about": "These are for the first supercell, and the charges that came out stable, except those whose energy is only an estimate. Each functional relaxes from the last one's structure, and stops once it's predicted to gain under 8 meV more (16 in r²SCAN, after its first step), so distances may be a few hundredths of an Å off its own minimum, or still the last one's. One k-point can split bonds that should be equal, by as much as 6% for a soft centre in a narrow gap, and so a splitting of that size doesn't show a real distortion. A guest's move off its site may be false too. Orbitals are Kohn–Sham ones at the supercell's one k-point, which misses the band edges, and count from that functional's own valence-band top with no correction for the cell's charge, so they aren't transition levels. The nearest atoms needn't all be bonded.", "host_band_edges_on_r²SCAN's_structure_with_the_mean_potentials_aligned": {"r²SCAN": {"valence_band_top_eV": 0.0, "conduction_band_bottom_eV": 1.45}, "HSE06": {"valence_band_top_eV": -0.2, "conduction_band_bottom_eV": 1.65}}, "host_static_permittivity_in_r²SCAN_principal_values": [11.8, 11.8, 11.8], "r²SCAN": {"moments_and_shares": "within VASP's atomic spheres", "by_charge": {"+1": {"no_atom_moved_in_this_functional": true, "nearest_atoms_Å": {"As": [2.5, 2.5, 2.5, 2.51], "Al": [2.84, 2.85, 2.86, 2.86], "Ga": [2.87, 2.89]}, "largest_move_of_a_host_atom_Å": 0.1, "the_cell's_moment_μB": 0, "highest_filled_orbital": {"eV": -0.11, "percent_on_the_guest": 6}, "lowest_empty_orbital": {"eV": 1.68, "percent_on_the_guest": 19}}, "-1": {"nearest_atoms_Å": {"As": [2.29, 2.53, 2.53, 2.57], "Ga": [2.32]}, "largest_move_of_a_host_atom_Å": 2.04, "the_cell's_moment_μB": 0, "highest_filled_orbital": {"eV": 0.5, "percent_on_the_guest": 10}, "lowest_empty_orbital": {"eV": 2.13, "percent_on_the_guest": 2}}}}, "HSE06": {"moments_and_shares": "Hirshfeld's and Voronoi's, in our DFT code", "by_charge": {"+1": {"no_atom_moved_in_this_functional": true, "nearest_atoms_Å": {"As": [2.5, 2.5, 2.5, 2.51], "Al": [2.84, 2.85, 2.86, 2.86], "Ga": [2.87, 2.89]}, "largest_move_of_a_host_atom_Å": 0.1, "the_cell's_moment_μB": 0, "highest_filled_orbital": {"eV": -0.16, "percent_on_the_guest": 2}, "lowest_empty_orbital": {"eV": 2.12, "percent_on_the_guest": 13}}, "-1": {"nearest_atoms_Å": {"As": [2.3, 2.54, 2.54, 2.58], "Ga": [2.33]}, "largest_move_of_a_host_atom_Å": 2.04, "the_cell's_moment_μB": 0, "highest_filled_orbital": {"eV": 0.57, "percent_on_the_guest": 5}, "lowest_empty_orbital": {"eV": 2.49, "percent_on_the_guest": 1}}}}, "DD-RSH-CAM": {"moments_and_shares": "Hirshfeld's and Voronoi's, in our DFT code", "by_charge": {"+1": {"nearest_atoms_Å": {"As": [2.5, 2.51, 2.51, 2.51], "Al": [2.86, 2.86, 2.87, 2.88], "Ga": [2.87, 2.9]}, "largest_move_of_a_host_atom_Å": 0.1, "the_cell's_moment_μB": 0, "highest_filled_orbital": {"eV": -0.18, "percent_on_the_guest": 1}, "lowest_empty_orbital": {"eV": 2.29, "percent_on_the_guest": 11}}, "0": {"nearest_atoms_Å": {"As": [2.51, 2.52, 2.53, 2.53], "Al": [2.81, 2.82, 2.84, 2.86], "Ga": [2.88, 2.88]}, "largest_move_of_a_host_atom_Å": 0.13, "the_cell's_moment_μB": 1, "moment_on_the_guest_μB": 0.09, "highest_filled_orbital": {"eV": 1.83, "percent_on_the_guest": 11}, "lowest_empty_orbital": {"eV": 2.35, "percent_on_the_guest": 10}}, "-1": {"nearest_atoms_Å": {"As": [2.31, 2.59, 2.59, 2.62], "Ga": [2.36]}, "largest_move_of_a_host_atom_Å": 2.01, "the_cell's_moment_μB": 0, "highest_filled_orbital": {"eV": 0.65, "percent_on_the_guest": 4}, "lowest_empty_orbital": {"eV": 2.56, "percent_on_the_guest": 1}}}}}, "structure": {"host": {"relaxed_in": "r²SCAN", "relaxed_by": "our DFT code", "cell": {"a": 4.014, "c": 5.669}, "sites": [["Ga", "1a", 0, 0, 0], ["Al", "1c", 0.5, 0.5, 0.5], ["As", "2g", 0, 0.5, 0.2507]], "starting_structure": "an ordered model of a disordered alloy, made by putting other elements into a structure from the Materials Project or the Crystallography Open Database and relaxing it with the learned potential PET-OMat"}, "defect_in_r²SCAN": {"supercell_vectors_Å": [[-4.014, -8.028, -5.669], [4.014, -8.028, 5.669], [-8.028, 4.014, 5.669]], "the_16_nearest_atoms_from_the_guest_by_charge_Å": {"+1": [["As", 2.04, 0.0, 1.44], ["As", -2.05, 0.0, 1.43], ["As", -0.01, 2.04, -1.46], ["As", -0.01, -2.04, -1.46], ["Al", 2.01, 2.01, -0.02], ["Al", 2.01, -2.02, -0.01], ["Al", -2.03, -2.02, -0.01], ["Al", -2.03, 2.02, -0.01], ["Ga", -0.01, -0.01, 2.87], ["Ga", -0.01, 0.0, -2.89], ["As", 1.98, 4.01, 1.4], ["As", 1.99, -4.02, 1.4], ["As", 0.0, 2.02, 4.25], ["As", 4.02, -1.99, -1.42], ["As", -2.0, -4.02, 1.4], ["As", -2.01, 4.01, 1.4]], "-1": [["As", 1.86, -0.04, -1.34], ["Ga", -1.91, -0.05, 1.32], ["As", -0.21, 2.0, 1.53], ["As", -2.17, -0.04, -1.31], ["As", -0.2, -2.06, 1.52], ["Ga", 3.78, -0.04, 0.13], ["Al", 1.8, 1.94, -2.7], ["Al", 1.8, -2.03, -2.69], ["Al", 1.75, 1.98, 2.97], ["Ga", -0.25, 3.98, 0.15], ["Al", -2.26, 1.96, -2.68], ["Al", 1.75, -2.04, 2.98], ["Al", -2.25, -2.05, -2.68], ["Ga", -0.22, -4.06, 0.14], ["Al", -2.24, 1.98, 2.99], ["Al", -2.23, -2.07, 2.99]]}}}, "notes": {"on all the methods": ["Charges from +3 to −1 were calculated, in a supercell of 48 atoms whose images lie 10.6 Å apart. There, at one mean-value k-point, away from Γ, VASP relaxed 60 defect structures with PBEsol, and then, with r²SCAN, the best at each charge that the defect held. A relaxation stops, often at its first step in the second functional, once it is predicted to gain under 4 meV more in the first or 8 meV in the second (16 after its first step), and that gain is counted. One that runs out of steps may have up to 50 meV left. The size correction (after Kumagai and Oba) uses a static permittivity of 11.8. Of the structures in PBEsol, 36 began from random places, at charges of +1, 0 and −1. Where PBEsol left other forms near the best there, the lowest few were relaxed in r²SCAN too. Last, two in PBEsol began from the best structure of a nearby charge. That stage, with its finds carried to nearby charges, lowered the first supercell's own state by 0.06 eV at −1. After all that, one more structure was supplied, since other runs of ours suggested a lower state or a further stable charge. At −1 there was one that we had reached by relaxations, at this charge or others, from a structure that our searches by DFT had found for another guest in this crystal. That one was relaxed in r²SCAN in the first supercell and, if it was sound there, in the larger one, which decides. That lowered r²SCAN's own state by 0.48 eV at −1. Each form that we had reached so was also tried in PBEsol at any nearby charge where it seemed promising, and only the best were supplied.", "But for what was supplied, only its likeliest places and some random ones were calculated, so a lower one may have been missed.", "A guest that takes a host atom's site, and leaves that atom between the others, can count as this defect too, but the search often misses such forms. The values aren't compared with those of the two as separate defects, which may cost less.", "At a charge of −1 it has in effect taken one Ga's site in the first supercell, so the atom without a site is the host's.", "Only the nearest neighbours are listed, so longer bonds may be left out.", "Every value leaves out spin–orbit coupling, which in r²SCAN narrows the host's gap by 0.10 eV (7%).", "The host was relaxed with its symmetry kept. On a coarser k-mesh that both codes took, VASP's gap with the supercell's PAW files differs from our DFT code's in HSE06 by −0.003 eV (−0.2%), and in DD-RSH-CAM by −0.003 eV (−0.2%).", "DD-RSH-CAM's share of exact exchange comes from the electronic permittivity in r²SCAN, and wasn't made self-consistent. Fitted to the screening in the random-phase approximation on r²SCAN's bands, its inverse range is 1.20 Å⁻¹.", "The search can still miss a lower structure. In 91 settled defects of a random sample, twelve further random starting structures at each charge that they held lowered the least energy at some Fermi level by over 0.1 eV in 11, in r²SCAN's first supercell. The median of those falls was 0.4 eV (17% of the gap), and the largest 1.9 eV. Counting unstable charges too, 27 of 424 states fell by over 0.1 eV. This record's values include no such further random structures.", "At a charge of −1, the stage with random starts replaced the search's earlier state, for a gain of under 0.5 eV. That earlier state didn't go on to any larger supercell or hybrid, where it could be the lower. ", "To scale any error here, 0.1 eV is 5.4% of this crystal's gap in HSE06. The tests and other runs of ours that the methods' notes cite mostly used earlier builds of the programs."], "on r²SCAN": ["Aligned by the mean electrostatic potential, HSE06's valence-band top lies 0.20 eV below r²SCAN's, and its conduction-band bottom 0.19 eV above r²SCAN's, whose gap is 1.45 eV with the supercell's settings. Unless it is said below, a deep level stays put while those edges move, so its depth changes by that edge's shift.", "With r²SCAN, VASP also relaxed the states that are stable or nearly so in a larger supercell, of 96 atoms whose images lie 13.9 Å apart, and corrected them likewise. That changed their energies by −0.01 eV at +1, −0.18 eV at 0 and 0.00 eV at −1. In that cell they and the perfect crystal were last relaxed with four k-points in place of one, which by itself changed their energies by up to 0.02 eV, except that a state with a trapped or a widely spread carrier kept one, and takes that change from a state without it. The results include those changes, while the structures and the relaxation that follows a capture are the first cell's. Any other charge takes the change of the nearest one that was repeated. Counting from the valence-band top, the first cell alone gave (+1/−1) at 1.57 eV.", "The level (+1/−1) takes more than one electron at once (negative U), and there the charge 0 lies 0.16 eV higher.", "At a charge of +1, it has 4 As at 2.50 Å, 4 Al at 2.85 Å and 2 Ga at 2.88 Å. At a charge of −1, it has 4 As at 2.29 to 2.57 Å and 1 Ga at 2.32 Å, and one Ga atom has moved 2.0 Å away from it.", "The following capture's numbers are only for information, and aren't settled, since a carrier has a wide orbital, which so small a cell confines. At a charge of −1 the defect can capture a hole from the valence-band top, which frees 1.42 eV. The atoms then rearrange, by 27.0 amu^½ Å in mass-weighted distance. An atom moves by 1.5 Å or more, even to the nearest copy of the final structure. Any error in HSE06's gap passes into these energies. So this capture's relaxation may include a step from one well to another, which one pair of parabolas doesn't describe, and no phonon energy, Huang–Rhys factor, barrier or width is given. This capture is at the level (0/−1), 1.42 eV above the valence-band top and 0.43 eV below the conduction-band bottom. That isn't among the levels above, since the state at a charge of 0 misses being stable by 0.16 eV where it comes nearest. In that state, with one unpaired electron and 57% of the atoms' spin on one Cu and three Ga, it has 4 As at 2.52 Å, 4 Al at 2.80 to 2.83 Å and 2 Ga at 2.87 Å. The guest has a host atom's site at a charge of −1 but not at 0, so the zero-phonon line and any relaxation energy include that rearrangement, which a capture may not bring about.", "Where Cu has a partly filled d or f shell, its levels are less sure, since r²SCAN misplaces such a shell.", "The chemical potentials rest on energies at 0 K in r²SCAN, by our DFT code, of the elements, the host and any competing phases, each relaxed within its symmetry and searched for lower magnetic states in small cells. Those phases were picked from lists of known and predicted crystals by earlier calculations and learned potentials' estimates, so one may have been missed. Unmeasured cells that seem to be only the host with a little of the guest weren't counted."], "on HSE06": ["Our DFT code then relaxed the perfect cell and four of the defect's structures in HSE06, on the same lattice. The perfect cell's atoms hardly moved. The valence-band top and the gap of 1.85 eV are HSE06's by our DFT code for the crystal's own cell, whose atoms were relaxed likewise, but on a k-mesh and with its symmetry kept. That hardly changed the gap.", "At each structure's end our DFT code searched for a lower electronic state, with the net spin free. The atoms were held in that search, so it can miss a state that is lower only once they have moved. For the states that count it found none more than 0.03 eV lower.", "Last, this hybrid relaxed the defect straight from each supplied structure. At −1 that gave the state that counts, whose gain on relaxing is from there.", "With r²SCAN, VASP also relaxed the states that are stable or nearly so in a larger supercell, of 96 atoms whose images lie 13.9 Å apart, and corrected them likewise. That changed their energies by −0.01 eV at +1, −0.18 eV at 0 and 0.00 eV at −1. In that cell they and the perfect crystal were last relaxed with four k-points in place of one, which by itself changed their energies by up to 0.02 eV, except that a state with a trapped or a widely spread carrier kept one, and takes that change from a state without it. HSE06 wasn't run in that cell, and its energies at those charges are given the same changes. Any other charge takes the change of the nearest one that was repeated.", "As the Fermi level rises through the gap, the defect's charge goes from +1 to −1. (+1/−1) lies 1.67 eV above the valence-band top and 0.18 eV below the conduction-band bottom. It takes more than one electron at once, but there the charge 0 lies 0.01 eV higher, so near that a negative U isn't shown.", "Counting from the valence-band top, the study from r²SCAN's energies, in the same gap, has (+1/−1) at 1.58 eV.", "At a charge of +1, it has 4 As at 2.50 Å, 4 Al at 2.85 Å and 2 Ga at 2.88 Å. At a charge of −1, it has 4 As at 2.30 to 2.58 Å and 1 Ga at 2.33 Å, and one Ga atom has moved 2.0 Å away from it.", "The defect's own relaxation in HSE06 gained 0.00 eV at +1, 0.00 eV at 0 and 0.02 eV at −1.", "The following capture's numbers are only for information, and aren't settled, since one of its two states isn't counted as stable. At a charge of −1 the defect can capture a hole from the valence-band top, which frees 1.66 eV. The atoms then rearrange, by 26.9 amu^½ Å in mass-weighted distance, and give 0.68 eV to phonons, so the emission peaks at 0.98 eV. Of that relaxation, 0.03 eV is the correction for the cell's size, mostly for the ions' polarisation beyond it. The motion and its forces are only those within the cell. An atom moves by 1.5 Å or more, even to the nearest copy of the final structure. Any error in HSE06's gap passes into these energies. So this capture's relaxation may include a step from one well to another, which one pair of parabolas doesn't describe, and no phonon energy, Huang–Rhys factor, barrier or width is given. This capture is at the level (0/−1), 1.66 eV above the valence-band top and 0.19 eV below the conduction-band bottom. That isn't among the levels above, since the state at a charge of 0 misses being stable by 0.01 eV where it comes nearest. In that state, with one unpaired electron and 36% of the atoms' spin on one Cu and four Ga, it has 4 As at 2.52 Å, 4 Al at 2.80 to 2.83 Å and 2 Ga at 2.87 Å. The guest has a host atom's site at a charge of −1 but not at 0, so the zero-phonon line and any relaxation energy include that rearrangement, which a capture may not bring about.", "Where Cu has a partly filled d or f shell, its levels are less sure, since its starting structures and spins come mostly from semilocal functionals, and a hybrid too can misplace such a shell."], "on DD-RSH-CAM": ["Our DFT code then relaxed the perfect cell and four of the defect's structures in DD-RSH-CAM, on the same lattice. The perfect cell's atoms moved by up to 0.01 Å, which gained 0.01 eV, and the defect's structures were given the same moves beforehand. The valence-band top and the gap of 2.01 eV are DD-RSH-CAM's by our DFT code for the crystal's own cell, whose atoms were relaxed likewise, but on a k-mesh and with its symmetry kept. That narrowed the gap by 0.01 eV. DD-RSH-CAM's share of exact exchange falls from 100% at short range to 10% at long range, which is the inverse of the crystal's electronic permittivity, and is half way between at 0.4 Å.", "A carrier is widely spread in the hybrid. Such an electron's level is less sure, and for interstitial 3d metals in Si has come out too shallow.", "At each structure's end our DFT code searched for a lower electronic state, with the net spin free. The atoms were held in that search, so it can miss a state that is lower only once they have moved. For the states that count it found none more than 0.03 eV lower.", "Last, this hybrid relaxed the defect straight from each supplied structure. At −1 that gave the state that counts, whose gain on relaxing is from there.", "With r²SCAN, VASP also relaxed the states that are stable or nearly so in a larger supercell, of 96 atoms whose images lie 13.9 Å apart, and corrected them likewise. That changed their energies by −0.01 eV at +1, −0.18 eV at 0 and 0.00 eV at −1. In that cell they and the perfect crystal were last relaxed with four k-points in place of one, which by itself changed their energies by up to 0.02 eV, except that a state with a trapped or a widely spread carrier kept one, and takes that change from a state without it. DD-RSH-CAM wasn't run in that cell, and its energies at those charges are given the same changes. Any other charge takes the change of the nearest one that was repeated.", "As the Fermi level rises through the gap, the defect's charge goes from +1 to 0, then −1. (+1/0) lies 1.77 eV above the valence-band top and 0.25 eV below the conduction-band bottom. (0/−1) lies 1.86 eV above the valence-band top and 0.15 eV below the conduction-band bottom.", "Counting from the valence-band top, the study from r²SCAN's energies, in HSE06's gap of 1.8 eV, has (+1/−1) at 1.58 eV. That puts (+1/−1) 0.27 eV below HSE06's conduction-band bottom.", "At a charge of +1, it has 4 As at 2.51 Å, 4 Al at 2.87 Å and 2 Ga at 2.87 to 2.90 Å. At a charge of 0, with one unpaired electron and 32% of the atoms' spin on one Cu and four Ga, it has 4 As at 2.52 Å, 4 Al at 2.81 to 2.86 Å and 2 Ga at 2.88 Å. At a charge of −1, it has 4 As at 2.31 to 2.62 Å and 1 Ga at 2.36 Å, and one Ga atom has moved 2.0 Å away from it.", "The defect's own relaxation in DD-RSH-CAM gained 0.01 eV at +1, 0.01 eV at 0 and 0.05 eV at −1. At a charge of 0 a carrier has a wide orbital, which in so small a cell gains up to 0.19 eV too much by exchange with itself, so it may be bound that much less.", "The following capture's numbers are only for information, and aren't settled, since a carrier has a wide orbital, which so small a cell confines. At a charge of 0 the defect can capture a hole from the valence-band top, which frees 1.77 eV. The atoms then move, by 1.3 amu^½ Å in mass-weighted distance, and give 0.08 eV to phonons, so the emission peaks at 1.69 eV. Of that relaxation, 0.03 eV is the correction for the cell's size, mostly for the ions' polarisation beyond it. The motion and its forces are only those within the cell. They relax too little within the cell for the phonons' energy to be told from noise, but by a classical estimate the band is 0.15 eV wide at half its height at 300 K. As it came, that energy is 30 meV, for a Huang–Rhys factor of 2.5, which is only for information. The two states' parabolas cross 9.4 eV up, which is the classical barrier to capture without light. Any error in DD-RSH-CAM's gap passes into these energies.", "Where Cu has a partly filled d or f shell, its levels are less sure, since its starting structures and spins come mostly from semilocal functionals, and a hybrid too can misplace such a shell.", "The charge 0 is stable by only 0.05 eV, which is within this method's error, so it may not be stable at all."]}, "run_times": ["HSE06 single point, with a search for lower states, in our DFT code (48 atoms): 235 s on 8 vCPUs (Intel Xeon).", "HSE06 relaxation, with a search for lower states, in our DFT code, 4 runs (48 to 49 atoms): 103 to 1,427 s each on 8 vCPUs (AMD EPYC, Intel Xeon).", "HSE06 band edges of the host in our DFT code, 2 runs (4 atoms): 6 to 10 s each on 16 vCPUs (AMD EPYC, Intel Xeon).", "HSE06 relaxation of the host's own cell in our DFT code (4 atoms): 9 s on 8 vCPUs (AMD EPYC).", "DD-RSH-CAM single point, with a search for lower states, in our DFT code, 2 runs (48 to 49 atoms): 156 to 261 s each on 8 vCPUs (AMD EPYC, Intel Xeon).", "DD-RSH-CAM relaxation, with a search for lower states, in our DFT code, 4 runs (48 to 49 atoms): 252 to 784 s each on 8 vCPUs (AMD EPYC, Intel Xeon).", "DD-RSH-CAM band edges of the host in our DFT code, 2 runs (4 atoms): 14 to 33 s each on 16 vCPUs (AMD EPYC, Intel Xeon).", "DD-RSH-CAM relaxation of the host's own cell in our DFT code (4 atoms): 11 s on 8 vCPUs (AMD EPYC).", "HSE06 relaxation, with a search for lower states, in our DFT code, 2 runs (49 atoms): 14 to 22 s each on one H100.", "HSE06 single point, with a search for lower states, in our DFT code (49 atoms): 13 s on one H100.", "DD-RSH-CAM relaxation, with a search for lower states, in our DFT code (49 atoms): 22 s on one H100.", "HSE06 single point of a reference in our DFT code (1 atoms): 14 s on 8 vCPUs (AMD EPYC).", "r²SCAN single point, with a search for lower states, in our DFT code, 3 runs (48 to 49 atoms): 46 to 141 s each on 8 vCPUs (AMD EPYC, AMD EPYC 9755, Intel Xeon).", "r²SCAN single point of a reference in our DFT code (1 atoms): 4 s on 8 vCPUs (AMD EPYC)."]}